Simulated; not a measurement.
{"formula": "Ba3Sb", "space_group": "Pnma", "property": "Mössbauer parameters", "of": {"nucleus": "121Sb"}, "method": {"name": "r²SCAN+rVV10", "program": "dft", "known_error": "In our tests its isomer shifts missed 16 measured ones by 0.5 mm/s on average, and its quadrupole couplings missed 83 measured ones of various elements, three of them Sb's, by 10% in the median."}, "notes": ["The parameters are for atoms at rest. Velocities are for the γ ray of 37.13 keV. The coupling is eQVzz, for the ground level's tabulated quadrupole moment Q of −543 mb (Stone, IAEA, INDC(NDS)-0833, 2021).", "The hyperfine field rests on the calculated magnetic order, leaves out its orbital and dipolar parts, and isn't given as a value. At Sb in Pd₂MnSb it was 15% too large (Phys. Rev. C 13, OSTI 7362589).", "The isomer shift is against InSb, from the density at the nucleus by a straight line that is fitted to the measured shifts of 16 sites. In our tests that line put InSb itself at +0.47 mm/s, and not at zero. How well it ranks similar crystals hasn't been tested.", "Spin–orbit coupling is left out, which can move the gradients at and beside Sb. In our tests it moved some heavy elements' by next to nothing, and Bi's in Bi₂Se₃ by over half.", "The gradients are those of the magnetic state, whose order, uneven filling of the orbitals or slight distortion can give a site a gradient or an asymmetry that the structure's symmetry forbids.", "Where the asymmetry is near 1, the signs and Vzz's axis say little."], "caution": "The crystal's structure or ground state is in some doubt; see the notes after the results.", "structure": {"cell": {"a": 9.21, "b": 11.096, "c": 7.595}, "sites": [["Ba", "4c", 0.0256, 0.25, 0.1316], ["Ba", "8d", 0.1707, 0.0555, 0.651], ["Sb", "4c", 0.3721, 0.25, 0.9274]], "relaxed_in": "r²SCAN+rVV10", "starting_structure": "a calculated one from the Alexandria database"}, "values": {"sites": {"Sb": {"isomer_shift_mm_per_s": 1.04, "quadrupole_coupling_mm_per_s": 2.82, "Vzz_1e21_V_per_m2": -6.44, "asymmetry": 0.82, "Vzz_axis": "at 41° to its shortest bond (to Ba)", "contact_hyperfine_field_T": null}}}, "ground_state": {"method": "r²SCAN+rVV10", "program": "dft", "energy_above_hull_meV_per_atom": 40, "magnetic_order": "antiferromagnetic", "kind_of_order_is_decided_in_this_method": false}, "notes_on_the_results": {"notes": ["At Sb the calculation gives a contact hyperfine field of size 0.7 T.", "By Löwdin's projections, Sb's valence shell holds 1.54 s and 3.97 p electrons, of which the p orbital along the axis of Vzz holds 1.34 electrons, and the two across it 1.31 each on average. These counts move charge from anions to cations, so they compare only between sites with like neighbours, and to about 0.03 electron. In our tests an imbalance of under 0.2 electron followed the gradient poorly. In a few test crystals an s electron was worth about −19 mm/s of shift, and a p electron +1.", "The remaining notes are on the crystal's structure and ground state.", "The magnetic order is undecided, since the lowest states are too close to rank with confidence. DFT often gives a metal weak moments that the real one lacks, so this one's may not be real.", "In its magnetic order, a distortion shifts atoms by up to 0.04 Å, which is averaged out in the structure that is given."]}, "run_times": {"this_property": ["r²SCAN+rVV10 single point with electric field gradients, with its SCF unconverged, 3 runs (16 atoms, spin-polarised): from 19 min (120 k-points) to 63 min (252 k-points) on 16 vCPUs (AMD EPYC), summing to 1.9 h.", "r²SCAN+rVV10 single point with electric field gradients (16 atoms, 252 k-points, spin-polarised): 35 min on 32 vCPUs (Intel Xeon).", "r²SCAN+rVV10 single point with electric field gradients (16 atoms, 120 k-points, spin-polarised): 16 min on 16 vCPUs (AMD EPYC).", "r²SCAN+rVV10 single point, with its SCF unconverged (16 atoms, 120 k-points, spin-polarised): 20 min on 16 vCPUs (AMD EPYC).", "r²SCAN+rVV10 single point (16 atoms, 120 k-points, spin-polarised): 14 min on 32 vCPUs (AMD EPYC).", "Together these used 65 vCPU-hours."]}}